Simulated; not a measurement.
{"formula": "YBiO3", "space_group": "Pnma", "property": "dielectric response", "method": {"name": "r²SCAN perturbation theory, at 0 K", "program": "dft", "known_error": "In our tests of r²SCAN on salts of Pb or Bi, without spin–orbit coupling, the static permittivity was typically 17% from the measured one and up to 68% (12 crystals), and no electronic permittivity under 10 was compared with a measurement."}, "notes": ["The indices and the reflectance, at normal incidence, hold well below the gap and above the vibrations, and the polarisability is by Clausius and Mossotti's relation. A single permittivity is a mean over directions, and the single index and the reflectance follow from the mean electronic permittivity. The principal indices are listed lowest first, and the birefringence is their spread.", "Tensors have x along a and y in the plane of a and b, and a Born tensor is that of the atom at its site's listed position, with a row for each direction of the field. An element's sites are numbered in the structure's order.", "The listed frequencies are harmonic, at Γ and transverse, with each degenerate set given once. Stability away from Γ wasn't calculated.", "The remaining notes are on the crystal's structure and ground state.", "With spin–orbit coupling a gap in r²SCAN is usually too narrow, so it needn't be nearer the real one than the gap without."], "caution": "Some of these results are doubtful; see the notes after them.", "values": {"static_permittivity": 27.8, "electronic_permittivity": 5.1, "ionic_permittivity": 22.7, "refractive_index": 2.26, "principal_refractive_indices": [2.224, 2.257, 2.293], "birefringence": 0.069, "reflectance_below_the_gap": 0.149, "electronic_polarisability_Å3_per_formula_unit": 10.4, "static_permittivity_tensor": [[22.7, 0, 0], [0, 38.6, 0], [0, 0, 22.0]], "electronic_permittivity_tensor": [[4.95, 0, 0], [0, 5.09, 0], [0, 0, 5.26]], "born_charges_e": [{"site": "Y", "mean": 4.07, "tensor": [[4.14, -0.14, 0.42], [0.02, 3.93, 0.43], [-0.09, -0.42, 4.13]]}, {"site": "Bi", "mean": 4.08, "tensor": [[3.8, 0, 0.2], [0, 4.15, 0], [0.61, 0, 4.29]]}, {"site": "O1", "mean": -2.68, "tensor": [[-2.02, 0, -0.7], [0, -2.56, 0], [-0.57, 0, -3.46]]}, {"site": "O2", "mean": -2.73, "tensor": [[-2.96, 0.42, -0.09], [0.7, -2.77, 0.23], [-0.18, 0.31, -2.48]]}], "infrared_active_frequencies_cm-1": [64, 71, 85, 134, 141, 154, 178, 180, 195, 206, 211, 215, 216, 231, 260, 265, 328, 349, 368, 377, 401, 406, 407, 505, 526], "permittivity_that_each_adds": [0.0, 0.03, 6.09, 0.98, 0.62, 0.36, 2.47, 2.25, 2.06, 0.48, 0.04, 0.6, 0.1, 0.91, 0.03, 0.45, 2.17, 0.95, 0.83, 0.64, 0.2, 0.03, 0.02, 0.3, 0.05], "other_optical_frequencies_cm-1": [74, 79, 90, 94, 99, 108, 113, 118, 134, 164, 211, 216, 222, 235, 265, 270, 290, 304, 366, 367, 383, 388, 401, 418, 418, 427, 428, 470, 511, 542, 548, 552], "highest_polar_longitudinal_frequency_cm-1": 610}, "structure": {"cell": {"a": 6.233, "b": 8.395, "c": 5.755}, "sites": [["Y", "4a", 0, 0, 0], ["Bi", "4c", 0.0302, 0.25, 0.4875], ["O", "4c", 0.4486, 0.25, 0.6484], ["O", "8d", 0.1798, 0.567, 0.6638]], "relaxed_in": "r²SCAN", "starting_structure": "a calculated one from the Alexandria database"}, "ground_state": {"method": "r²SCAN", "program": "dft", "energy_above_hull_meV_per_atom": 53, "magnetic_order": "none"}, "notes_on_the_results": {"notes": ["The k-mesh may be coarse for the vibrations. It wasn't refined further, since a small error in their forces would change the static permittivity by under 4%.", "Of the 22.7 that the ions add to the mean permittivity, 6.09 comes from the vibration at 85 cm⁻¹ (kinetic energy 49% O, 35% Y and 16% Bi), 2.47 from that at 178 cm⁻¹ (57% Y and 39% O) and 2.25 from that at 180 cm⁻¹ (53% Y and 41% O). The polar vibrations' mean frequency, weighted by what each adds and taken over inverse squares, is 135 cm⁻¹.", "The lowest optical vibration's kinetic energy is 81% Bi and 16% Y, and the highest one's 97% O.", "The structure's symmetry forbids piezoelectricity.", "The remaining notes are on the crystal's structure and ground state.", "Without spin–orbit coupling, a wide gap in r²SCAN of an oxide of Bi is typically within about 10% of the measured edge of absorption."]}, "run_times": {"this_property": ["r²SCAN DFPT Γ-point phonons, permittivity and Born charges with their ground state (20 atoms, 36 k-points, further k-points of its own for the field's response): 62 s on 16 vCPUs (AMD EPYC)."]}}